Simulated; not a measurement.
{"formula": "Ba5Er2Al2ZrO13", "space_group": "P6_3/mmc", "property": "surface energy and band edges", "of": {"face": "(0 0 0 1)", "termination": "half a plane of BaO, with Al at 1.72 Å beneath it as cut"}, "method": {"name": "r²SCAN on a slab, with HSE06 for the band edges that are marked so", "program": "our DFT code", "known_error": "In our tests on ten faces, ionisation energies were on average 0.4 eV off in HSE06 and 0.8 in r²SCAN, and up to 1.1 and 1.7 too low (MgO), and seven faces' affinities 0.3 and 0.4 eV off on average, and up to 0.9 and 1.2; the surface energy is untested."}, "notes": ["The cut parts groups that share a corner in the crystal, and leaves the bridging O on only one of them. Such a face may bond again in a way that wasn't found, and lie much lower.", "The band edges are the crystal's own, and leave out the face's states in the gap.", "The cut leaves half of one plane on each side, and a face that ends in a whole plane can have very different values.", "The band edges leave out the 4f levels of Er, which may really lie in the gap and set the ionisation energy or the affinity.", "The slab is bare and stoichiometric. A learned potential (PET-OMat) chose its cut and starting positions, from which r²SCAN relaxed it, with its middle held. A reconstruction may have been missed.", "The remaining notes are on the crystal's structure and ground state.", "Er is calculated as trivalent, with its 4f electrons held in the core, so their moment and levels are left out. Its PAW file is pslibrary's, regenerated with an added f projector that was set by agreement with VASP.", "The gap in r²SCAN is usually too narrow, but the 4f levels that are left out, above all Pr's and Tb's, can really lie inside a wide gap, and make the real one narrower still."], "caution": "Some of these results are doubtful; see the notes after them.", "values": {"surface_energy_J_per_m2": 1.06, "ionisation_energy_eV": 4.53, "electron_affinity_eV": 1.57, "ionisation_energy_hse06_eV": 5.16, "electron_affinity_hse06_eV": 1.25, "gap_at_face_eV": 2.46, "filled_surface_states_above_valence_top_eV": 0.49, "tensile_surface_stress_averaged_over_directions_N_per_m": 0.0, "outer_atoms_move_out_from_slab_middle_A": {"Ba": -0.31, "O": -0.13}}, "structure": {"cell": {"a": 5.951, "c": 24.916}, "sites": [["Ba", "2c", "1/3", "2/3", 0.25], ["Ba", "4e", 0, 0, 0.1374], ["Ba", "4f", "1/3", "2/3", 0.5417], ["Er", "4f", "1/3", "2/3", 0.1037], ["Al", "4f", "1/3", "2/3", 0.6808], ["Zr", "2a", 0, 0, 0], ["O", "2d", "1/3", "2/3", 0.75], ["O", "12k", 0.1627, 0.3254, 0.0503], ["O", "12k", 0.4949, 0.9898, 0.658]], "relaxed_in": "r²SCAN", "starting_structure": "a measured one from the Crystallography Open Database", "slab": {"atoms": 184, "thickness_A": 49.8, "surface_cell": {"a": 5.95, "b": 10.31, "gamma": 90.0}}}, "ground_state": {"method": "r²SCAN", "program": "our DFT code", "energy_above_hull_meV_per_atom": 10, "magnetic_order_without_4f_moments": "none"}, "notes_on_the_results": {"notes": ["Relaxed in a learned potential, the crystal itself gains a little by distorting, which may have lowered this surface energy by up to 0.09 J/m².", "The cut breaks 9.8 Ba–O (2.90 Å) and 3.3 Al–O (1.72 Å) bonds per nm², besides 3.3 Ba–O (3.44 Å) contacts, for the two new faces together.", "Another cut of this face gives 1.06 J/m², as the mean of its two sides."]}, "run_times": {"this_property": ["The learned potential PET-OMat, first guess at the structure, which DFT may not use (46 atoms): 13 s on 4 vCPUs (Intel Xeon).", "The learned potential PET-OMat, screening and relaxations of candidate slabs, 5 runs: from 17 s (at most 128 atoms) to 13 min (at most 200 atoms, 8 faces) on 16 vCPUs (AMD EPYC), summing to 26 min.", "Our DFT code, r²SCAN single point, 12 runs: from 9 s (46 atoms, 16 k-points, cell with vacuum) to 4.0 min (230 atoms, 4 k-points, cell with vacuum) on 16 vCPUs, summing to 13 min.", "Our DFT code, r²SCAN single point, 4 runs (46 atoms): from 19 s (16 k-points) to 73 s (24 k-points) on 4 vCPUs (Intel Xeon), summing to 3.0 min.", "Our DFT code, r²SCAN relaxation in a fixed cell, 8 runs (cell with vacuum): from 18 s (46 atoms, 9 k-points, 7 steps) to 6.0 min (230 atoms, 3 k-points, 9 steps) on 16 vCPUs, summing to 13 min.", "Our DFT code, r²SCAN single point with band energies, 4 runs (cell with vacuum): from 80 s (92 atoms, 16 k-points, bands at 12 k-points) to 8.8 min (184 atoms, 8 k-points, bands at 18 k-points) on 16 vCPUs, summing to 16 min.", "Our DFT code, r²SCAN single point with band energies (46 atoms, 16 k-points, bands at 1 k-point): 20 s on 4 vCPUs (Intel Xeon).", "Our DFT code, HSE06 single point with band energies (46 atoms, 16 k-points, bands at 2 k-points): 3.6 min on 32 vCPUs (Intel Xeon).", "Our DFT code, HSE06 single point (46 atoms, 9 k-points, cell with vacuum): 13 min on 16 vCPUs (Intel Xeon).", "Our DFT code, HSE06 single point, 2 runs (92 atoms, cell with vacuum): 60 min (3 k-points) and 2.2 h (6 k-points) on 32 vCPUs (Intel Xeon).", "Together these used 126 vCPU-hours.", "These runs were for 4 cuts of its faces together."]}}